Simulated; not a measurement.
{"layers_of": "CH", "formula": "CH", "series": "Only the coverage changes.", "face": "CoSi₂(111)", "about": "Part of a network of reactions for the thermal atomic layer deposition of CoSi2 on itself. The slab was cut from the crystal at rev-vdW-DF2's lattice (a = 5.349 Å), and is 10.7 Å thick, with its lowest 50% of atoms held and Si outermost. In rev-vdW-DF2 it had the lowest surface energy of 18 endings of 9 low-index faces that aren't polar, each in its smallest cell, at chemical potentials midway between those of the film's equilibria with its two neighbouring solids. In rev-vdW-DF2's tests of this slab with Cl, CO and an adatom, a finer k-mesh than the energies' moved an energy of adsorption by up to 0.02 eV (1.6%), a wider cell (where the site was the same) by 0.01 eV (1.2%), and more held layers by 0.09 eV (7.5%), where the percentages are of those energies' mean size.", "method": "Plane-wave PAW DFT in our DFT code. rev-vdW-DF2 made the structures and vibrations, from starts that learned potentials proposed, and r²SCAN+rVV10, optB88-vdW and RPBE are single points on those structures. optB88-vdW is close kin to rev-vdW-DF2, so their agreement shows little. RPBE has no dispersion, so it binds large fragments too weakly, to the slab and to each other. A star marks what is adsorbed. Energies are electronic, with no zero-point energy unless they say so. PET-MAD ran with D3 dispersion. The slab is Co36Si72, with its lowest 54 atoms held, in a cell of 1.12 nm² by 25 Å, with a dipole correction. Its k-mesh is 2×2 shifted for structures and 3×3 shifted for energies, which are extrapolated from a Gaussian smearing of 0.2 eV. Each energy had a search for lower electronic states. rev-vdW-DF2's also tested for a magnet, and the other methods have spin only where it found one. Each layer is the lowest that was found with every copy whole and touching the slab, and with no atom of the slab over about 1.8 Å from its site. It has to repeat with the cell, so an order that doesn't fit is missed. Copies may not come within bonding distance, of about 1.25 single bonds, except by metal, Si or B atoms, or as bare P. Nothing here tests a layer against breaking up, or against a compound of the film.", "known_errors": ["Against 9 binding energies of H, O and small molecules on Ru, Rh and Ir, derived from measurements, the mean absolute error was 0.33 eV (29% of the mean size) in rev-vdW-DF2, 0.49 (43%) in r²SCAN+rVV10, 0.33 (29%) in optB88-vdW and 0.29 (25%) in RPBE. In rev-vdW-DF2, all of them were too strong. RPBE's error is mostly that of NH₃ and two alkanes, which it binds too weakly or not at all. In rev-vdW-DF2, 7 differences between them of over 0.2 eV (0.61 on average) were 25% off, and 100% had the right sign. So rev-vdW-DF2 missed our pass mark (0.2 eV and 25%, with differences under 50% off and 85% right in sign). Trends between faces are barely tested. No measured case had a halogen, a precursor or a large ligand, or was on Mo or a compound.", "Against the 7 densest layers seen in vacuum on Ru and Rh, the mean absolute error was 0.10 of a layer (17% of the mean size) in rev-vdW-DF2, 0.14 (23%) in r²SCAN+rVV10, 0.10 (17%) in optB88-vdW and 0.08 (14%) in RPBE. Ours end where one more molecule binds by under 30 kT, partly at assumed temperatures, and Cl's and Br's were 56% and 31% too dense in rev-vdW-DF2, though slow sticking may limit the measured ones. Against 2 measured falls of binding with coverage on Ru, the mean absolute error was 0.18 eV (41% of the mean size) in rev-vdW-DF2, 0.15 (34%) in r²SCAN+rVV10, 0.18 (40%) in optB88-vdW and 0.07 (16%) in RPBE. So rev-vdW-DF2 met our pass mark (20% in the layers, and 0.2 eV and 50% in the falls). No measured case was of a large ligand, or on Mo or a compound.", "For 42 random fragments and faces, a search twice as long from another seed differed by 0.010 eV a copy on average over 216 counts (4% of their mean change with coverage), and 0.24 at worst, where no atom of the slab had moved by over 0.8 Å. Where one had, it was 0.037 eV a copy on average over 69 counts (11% of their mean change with coverage), and 0.23 at worst.", "In 54 random cases with no spin in the narrower cells, VASP's r²SCAN+rVV10 gave the changes in a copy's mean energy with coverage within 0.011 eV of this program's on average (2.4% of their mean size), and 0.05 eV at worst."], "search": "At each count the learned potential PET-MAD began 80 to 96 relaxations, of ordered and random arrangements and of changes to the lowest. Another learned potential also ranked the lowest, with short anneals. DFT relaxed up to 4 of each count, and a lower one may exist.", "reaction": "CH4(g) → CH* + 1.5 H2(g)", "how_to_read": "A further copy's energy is the mean for those added since the row before. Structures have z from the clean slab's highest atom. Distances between copies leave out H. Only the last listed copy vibrates, with everything else still, and it needn't be a typical one.", "clean_face_in_rev-vdW-DF2": {"sides_Å": [[11.35, 0.0], [-5.67, 9.83]], "repeats_of_its_smallest_cell": 9, "work_function_eV": 5.15, "highest_atoms_Å": "Si 0.03 2.17 -1.44; Si -1.86 5.44 -1.44; Si -3.75 8.72 -1.44; Si 3.81 2.17 -1.44; Si 1.92 5.44 -1.44; Si 0.03 8.72 -1.44; Si 7.59 2.17 -1.44; Si 5.70 5.44 -1.44; Si 3.81 8.72 -1.44; Co 1.92 1.08 -0.68; Co 0.03 4.35 -0.68; Co -1.86 7.63 -0.68; Co 5.70 1.08 -0.68; Co 3.81 4.35 -0.68; Co 1.92 7.63 -0.68; Co 9.48 1.08 -0.68; Co 7.59 4.35 -0.68; Co 5.70 7.63 -0.68; Si 11.37 -0.01 0.00; Si 9.48 3.26 0.00; Si 7.59 6.54 0.00; Si 3.80 -0.01 0.00; Si 1.91 3.26 0.00; Si 0.02 6.54 0.00; Si 7.59 -0.01 0.00; Si 5.70 3.26 0.00; Si 3.80 6.54 0.00"}, "layers": [{"copies": 1, "per_nm²": 0.9, "each_further_copy_eV": {"rev-vdW-DF2": 1.89, "r²SCAN+rVV10": 1.89, "optB88-vdW": 1.95, "RPBE": 2.31, "range": "0.42 eV, 21% of their mean size (0.06 eV without RPBE)", "signs": "agree"}, "in_rev-vdW-DF2": {"copies_by_their_bonds": {"C to 2 Co and 2 Si": 1}, "bonds_to_the_slab_Å": {"C–Co": "2.03", "C–Si": "1.78 to 2.06"}, "mean_bader_charge_e": -1.43, "work_function_eV": 4.89, "largest_move_of_a_slab_atom_Å": 0.55, "the_last_copy's_wavenumbers_cm-1": "378 399 699 869 880 3030", "structure_Å": "C 3.04 2.61 0.37; H 3.60 2.28 1.25"}}, {"copies": 4, "per_nm²": 3.6, "mean_of_all_copies_eV": {"rev-vdW-DF2": 1.68, "r²SCAN+rVV10": 1.73, "optB88-vdW": 1.68, "RPBE": 2.05}, "in_rev-vdW-DF2": {"copies_by_their_bonds": {"C to 1 Co and 2 Si": 2, "C to 2 Co and 2 Si": 2}, "bonds_to_the_slab_Å": {"C–Co": "2.01 to 2.19", "C–Si": "1.81 to 2.02"}, "to_the_nearest_other_copy_Å": "3.04 to 3.57", "mean_bader_charge_e": -1.5, "work_function_eV": 4.58, "largest_move_of_a_slab_atom_Å": 1.0, "the_last_copy_is_bonded": "C to 1 Co and 2 Si", "the_last_copy's_wavenumbers_cm-1": "290 573 630 740 903 3059", "structure_Å": "C 6.50 1.04 1.22; H 5.96 0.65 2.09; C 5.59 4.34 0.37; H 5.62 5.01 1.24; C 2.99 2.77 0.34; H 3.57 2.42 1.20; C -0.35 3.71 1.19; H -0.40 4.36 2.07"}}, {"copies": 6, "per_nm²": 5.4, "mean_of_all_copies_eV": {"rev-vdW-DF2": 1.58, "r²SCAN+rVV10": 1.67, "optB88-vdW": 1.57, "RPBE": 1.93}, "in_rev-vdW-DF2": {"copies_by_their_bonds": {"C to 1 Co and 2 Si": 4, "C to 2 Co and 2 Si": 2}, "bonds_to_the_slab_Å": {"C–Co": "1.98 to 2.18", "C–Si": "1.81 to 2.16"}, "to_the_nearest_other_copy_Å": "2.80 to 3.49", "mean_bader_charge_e": -1.52, "work_function_eV": 4.5, "largest_move_of_a_slab_atom_Å": 1.3, "the_last_copy_is_bonded": "C to 2 Co and 2 Si", "the_last_copy's_wavenumbers_cm-1": "370 426 673 856 986 2974", "structure_Å": "C -2.29 8.48 1.22; H -1.65 8.19 2.05; C 9.20 0.56 1.18; H 9.02 1.35 1.93; C 5.78 8.04 1.32; H 5.22 7.44 2.05; C -3.01 5.92 0.37; H -2.33 5.60 1.18; C 1.05 1.19 1.35; H 1.75 0.93 2.15; C 2.01 4.38 0.31; H 1.97 5.05 1.18"}}, {"copies": 9, "per_nm²": 8.1, "mean_of_all_copies_eV": {"rev-vdW-DF2": 1.55, "r²SCAN+rVV10": 1.63, "optB88-vdW": 1.53, "RPBE": 1.93}, "in_rev-vdW-DF2": {"copies_by_their_bonds": {"C to 1 Co and 2 Si": 6, "C to 2 Co and 2 Si": 3}, "bonds_to_the_slab_Å": {"C–Co": "1.98 to 2.23", "C–Si": "1.82 to 2.12"}, "to_the_nearest_other_copy_Å": "2.84 to 3.19", "mean_bader_charge_e": -1.53, "work_function_eV": 4.27, "largest_move_of_a_slab_atom_Å": 1.23, "the_last_copy_is_bonded": "C to 1 Co and 2 Si", "the_last_copy's_wavenumbers_cm-1": "393 581 684 704 902 3028", "structure_Å": "C -2.19 8.45 1.17; H -1.52 8.21 2.00; C 9.66 0.66 1.34; H 9.47 1.45 2.08; C 2.79 7.50 1.17; H 2.24 7.05 2.01; C 5.97 8.00 1.34; H 5.39 7.44 2.08; C -2.94 5.84 0.34; H -2.22 5.55 1.13; C 6.57 -0.38 0.34; H 5.96 -0.85 1.13; C 1.46 1.14 1.34; H 2.24 0.91 2.08; C 2.11 4.33 0.34; H 2.00 5.10 1.13; C -0.53 3.66 1.17; H -0.65 4.36 2.00"}}, {"copies": 11, "per_nm²": 9.9, "mean_of_all_copies_eV": {"rev-vdW-DF2": 1.57, "r²SCAN+rVV10": 1.65, "optB88-vdW": 1.55, "RPBE": 1.96}, "in_rev-vdW-DF2": {"copies_by_their_bonds": {"C to 1 Co and 2 Si": 6, "C to 2 Co and 2 Si": 4, "C to 1 Co and 3 Si": 1}, "bonds_to_the_slab_Å": {"C–Co": "1.95 to 2.24", "C–Si": "1.80 to 2.29"}, "to_the_nearest_other_copy_Å": "2.77 to 3.18", "mean_bader_charge_e": -1.55, "work_function_eV": 4.08, "largest_move_of_a_slab_atom_Å": 1.23, "the_last_copy_is_bonded": "C to 2 Co and 2 Si", "the_last_copy's_wavenumbers_cm-1": "319 431 708 853 1036 2934", "structure_Å": "C 1.48 1.14 1.35; H 2.06 1.03 2.29; C 2.79 7.52 1.16; H 2.25 7.06 1.99; C -2.20 8.45 1.16; H -1.57 8.12 2.00; C 5.82 4.61 0.28; H 5.86 5.25 1.17; C 0.91 9.36 0.30; H 0.31 8.93 1.12; C 5.97 8.02 1.33; H 5.36 7.48 2.06; C 4.83 1.45 1.33; H 5.41 1.12 2.19; C 9.65 0.67 1.37; H 9.48 1.48 2.09; C -0.51 3.66 1.17; H -0.63 4.35 2.01; C -2.93 5.82 0.40; H -2.21 5.55 1.19; C 2.12 4.36 0.35; H 2.01 5.12 1.13"}}, {"copies": 12, "per_nm²": 10.8, "mean_of_all_copies_eV": {"rev-vdW-DF2": 1.59, "r²SCAN+rVV10": 1.68, "optB88-vdW": 1.57, "RPBE": 1.99}, "in_rev-vdW-DF2": {"copies_by_their_bonds": {"C to 1 Co and 2 Si": 7, "C to 2 Co and 2 Si": 4, "C to 1 Co and 3 Si": 1}, "bonds_to_the_slab_Å": {"C–Co": "1.97 to 2.25", "C–Si": "1.80 to 2.29"}, "to_the_nearest_other_copy_Å": "2.64 to 3.15", "mean_bader_charge_e": -1.58, "work_function_eV": 4.06, "largest_move_of_a_slab_atom_Å": 1.42, "the_last_copy_is_bonded": "C to 1 Co and 2 Si", "the_last_copy's_wavenumbers_cm-1": "356 543 665 729 963 3005", "structure_Å": "C 5.99 8.00 1.34; H 5.37 7.49 2.08; C 9.70 0.54 1.48; H 9.54 1.37 2.17; C 5.85 4.40 0.41; H 5.87 5.20 1.17; C -0.20 3.82 1.25; H -0.31 4.56 2.05; C -2.22 8.40 1.18; H -1.60 8.10 2.04; C 8.18 2.39 0.18; H 7.67 2.09 1.09; C 4.85 1.32 1.22; H 5.43 0.95 2.08; C 1.49 1.16 1.37; H 2.09 0.98 2.28; C -2.89 5.85 0.32; H -2.22 5.53 1.15; C 0.93 9.38 0.34; H 0.29 8.90 1.09; C 2.76 7.42 1.19; H 2.16 6.89 1.94; C 3.03 3.94 1.23; H 2.96 4.78 1.93"}}], "denser_layers": "With 13 copies PET-MAD's relaxations left no such layer: two copies came within bonding distance (64 starts). DFT didn't try that count. So the last row is where the search ended, and a real layer may saturate before or after it.", "unevenness": "In rev-vdW-DF2 these counts lie above patches of a thinner and a denser layer: 4 (0.54 eV a cell), 6 (0.23 eV a cell). Either the copies gather into islands, or the denser layer rebuilds the face, or the cell or the search missed a lower arrangement.", "doubts": ["Some of these results are doubtful; see the notes after them."], "notes_on_the_results": {"doubts": ["With 4, 6, 9, 11, 12 in the cell, atoms of the slab move by up to 1.4 Å, which the listed structures don't show. So those energies include a lifting of atoms or a rebuilding of the face, which wasn't searched for itself. They can lie several eV a cell above the lowest, so no further copy's energy is listed between such a row and the next."]}, "run_times": ["a search for a fragment's layers with the learned potential PET-MAD (144 atoms): 2,295 s on 16 vCPUs (AMD EPYC).", "anneals by molecular dynamics, and relaxations with a learned potential, and not DFT, 6 runs (110 to 132 atoms): 108 to 124 s each on one shared H100.", "relaxations with a learned potential, and not DFT, 6 runs (110 to 132 atoms): 1 to 2 s each on one shared H100.", "rev-vdW-DF2 relaxation of a slab in our DFT code, 20 runs (108 to 132 atoms): 32 to 162 s each on 16 vCPUs (AMD EPYC).", "rev-vdW-DF2 single point on a slab in our DFT code, with a search for lower electronic states, 8 runs (108 to 132 atoms): 21 to 397 s each on 16 vCPUs (AMD EPYC, Intel Xeon).", "r²SCAN+rVV10 single point on a slab in our DFT code, with a search for lower electronic states, 7 runs (108 to 132 atoms): 135 to 249 s each on 16 vCPUs (AMD EPYC, Intel Xeon).", "optB88-vdW single point on a slab in our DFT code, with a search for lower electronic states, 7 runs (108 to 132 atoms): 38 to 73 s each on 16 vCPUs (AMD EPYC, Intel Xeon).", "RPBE single point on a slab in our DFT code, with a search for lower electronic states, 7 runs (108 to 132 atoms): 31 to 51 s each on 16 vCPUs (AMD EPYC).", "rev-vdW-DF2 force constants of an adsorbate by finite differences in our DFT code, 6 runs (110 to 132 atoms): 184 to 246 s each on 16 vCPUs (AMD EPYC)."]}